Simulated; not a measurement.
{"material": "R-3m CdCl₂(0001) on Pnma GeSe(100)", "family": "junctions of semiconductors and insulators", "design": {"substrate": "GeSe", "film": "CdCl2", "fit": 1}, "method": "One abrupt interface between two stoichiometric slabs in vacuum, at 0 K, with the film strained to the substrate. Indices are on the axes of each space group's standard setting. Each crystal was relaxed beforehand in r²SCAN+rVV10 in VASP. The learned potential PET-MAD ranked its faces and endings, and with D3 chose the arrangement, and but for magnetic metals and some other magnets set the film's thinning and inner displacements and each slab's far face, which DFT holds as they are. r²SCAN+rVV10 in our DFT code (PAW, 480 eV, dipole correction) relaxed up to 6 Å on each side of the interface, and the same atoms of each slab alone, for up to three pairs of endings. The values are those of the pair with the highest work of separation less the cost of its two cuts, which is the potential's less what the bare slabs gain in DFT. Band edges are those of the unstrained bulk crystals in HSE06, plus any spin–orbit shift from r²SCAN in VASP, lined up by the atoms' potentials in each slab's middle, and followed to the interface along any field there.", "check_against_measurements": {"summary": "The valence offsets were compared with published measurements on 103 pairs, whatever face was measured, and the conduction offsets on 40, many of them derived from measured gaps. They were 0.91 and 0.93 eV off (root mean square). Half of the valence offsets were within 0.38 eV, but 19 missed by over 1 eV, and the worst by 3.9 eV. Sorted afterwards, those with a face that is said to be made neutral by a partly filled plane, or with a warning of a field, did no better than predicting no change, and those with a gap of over 6 eV were about 1.2 eV off. The work and the dipole are unchecked. About a fifth of the library was added after this comparison: most of its magnets, ordered alloys and semimetals, every crystal of over 24 atoms, and those with Pr, Nd or a noble gas.", "properties": {"valence offset": {"bar": "missed, with a mean error in a change of 0.92 eV, against a bar of 0.35 and 1.76 for predicting no change", "least_change_taken_as_resolved": "0.95 eV"}, "conduction offset": {"bar": "missed, with a mean error in a change of 0.70 eV, against a bar of 0.35 and 1.42 for predicting no change", "least_change_taken_as_resolved": "0.95 eV"}}}, "known_limit": "Our DFT code often warns that a k-mesh, which is shifted off Γ, lacks the crystal's symmetry. For 107 bulk crystals with that warning, the HSE06 gaps were within 0.1 eV of VASP's. Its effect on the slabs is untested.", "warnings": ["Nothing tests how far the two crystals would react in time, or whether this interface could be grown. Other faces, endings or oxygen contents can give very different values."], "caution": "Some of these results are doubtful; see the notes after them.", "substrate": {"formula": "GeSe", "space_group": "Pnma", "lattice_lengths_A": [10.904, 3.785, 4.571], "face": "(100)", "cells_in_the_ending": 1, "outer_planes_before_relaxing": "GeSe, GeSe at 2.6 Å", "on_the_relaxed_bare_face": "each element's outermost atom lies at a depth of 0.0 Å for Ge and 0.2 Å for Se", "hse06_gap_eV": 1.33, "r2scan_rvv10_gap_without_spin_orbit_coupling_eV": 1.04, "spin_orbit_coupling_included": true, "bare_ionisation_energy_eV": 4.96, "bare_electron_affinity_eV": 3.63}, "film": {"formula": "CdCl2", "space_group": "R-3m", "lattice_lengths_A": [3.84, 3.84, 17.376], "face": "(0001)", "cells_in_the_ending": 1, "outer_planes_before_relaxing": "Cl, Cd at 1.4 Å, Cl at 2.9 Å", "on_the_relaxed_bare_face": "each element's outermost atom lies at a depth of 0.0 Å for Cl and 1.4 Å for Cd", "note": "The lattice lengths are the unstrained crystal's, and the bare levels the strained film's.", "hse06_gap_eV": 4.86, "r2scan_rvv10_gap_without_spin_orbit_coupling_eV": 4.06, "spin_orbit_coupling_included": true, "bare_ionisation_energy_eV": 8.78, "bare_electron_affinity_eV": 3.92}, "fit": "4 cells of CdCl₂(0001) on 3 of GeSe(100), with [1-210] along [010], in 51.9 Å² and 108 atoms; the film is strained by +3.1% and −1.4% in the plane and −0.6% along its normal", "values": {"valence_offset_eV": -3.89, "conduction_offset_eV": -0.36, "work_of_separation_J_per_m2": 0.23, "shortest_distance_across_A": 3.39, "interface_dipole_eV": -0.07, "alignment": "staggered (type II), with the lower conduction edge in CdCl₂ and the higher valence edge in GeSe"}, "standard_errors": {}, "definitions": {"valence_offset_eV": "The film's valence edge less the substrate's.", "conduction_offset_eV": "The film's conduction edge less the substrate's.", "work_of_separation_J_per_m2": "The energy to part the interface into two relaxed slabs, with the film still strained.", "shortest_distance_across_A": "The shortest distance between an atom of the substrate and one of the film.", "interface_dipole_eV": "How far joining raises the film's levels against the substrate's, from where a common vacuum level puts them."}, "search": ["the learned potential PET-MAD, with D3's dispersion, relaxed 32 placings, and has a work of separation of 0.28 J/m² for this one", "GeSe ends, before relaxing and in one cell of its face, in GeSe, GeSe at 2.6 Å", "CdCl₂ ends, before relaxing and in one cell of its face, in Cl, Cd at 1.4 Å, Cl at 2.9 Å"], "other_endings": [], "bonding": "shortest distance across 3.39 Å (Cl–Ge, the film's atom first); contacts within 1.17 times their covalent radii and 0.7 Å of both atoms' shortest: none", "structure": {"cell_A": [[3.785, 0.0, 0.0], [0.0, 13.713, 0.0], [0.0, 0.0, 61.44]], "symbols": "Ge Se Se Ge Ge Se Se Ge Ge Se Se Ge Ge Se Se Ge Ge Se Se Ge Ge Se Se Ge Ge Se Se Ge Ge Se Se Ge Ge Se Se Ge Ge Se Se Ge Ge Se Se Ge Ge Se Se Ge Ge Se Se Ge Ge Se Se Ge Ge Se Se Ge Cl Cd Cl Cl Cd Cl Cl Cd Cl Cl Cd Cl Cl Cd Cl Cl Cd Cl Cl Cd Cl Cl Cd Cl Cl Cd Cl Cl Cd Cl Cl Cd Cl Cl Cd Cl Cl Cd Cl Cl Cd Cl Cl Cd Cl Cl Cd Cl", "substrate_atoms": 60, "positions_from_the_learned_potential_A": [[2.83, 2.82, 6.65], [0.94, 4.54, 6.87], [2.84, 2.26, 9.13], [0.94, 0.55, 9.34], [2.84, 4.04, 12.17], [0.95, 2.34, 12.44], [2.84, 0.05, 14.67], [0.95, 1.75, 14.93], [2.84, 2.82, 17.62], [0.95, 4.52, 17.89], [2.84, 2.23, 20.12], [0.95, 0.53, 20.39], [2.84, 4.04, 23.07], [0.95, 2.34, 23.34], [2.84, 0.05, 25.57], [0.95, 1.75, 25.84], [2.87, 2.83, 28.73], [0.97, 4.55, 28.9], [2.87, 2.28, 31.21], [0.98, 0.56, 31.42], [2.83, 7.39, 6.65], [0.94, 9.11, 6.87], [2.84, 6.83, 9.13], [0.94, 5.12, 9.34], [2.84, 8.61, 12.17], [0.95, 6.91, 12.44], [2.84, 4.62, 14.67], [0.95, 6.33, 14.93], [2.84, 7.39, 17.62], [0.95, 9.09, 17.89], [2.84, 6.81, 20.12], [0.95, 5.1, 20.39], [2.84, 8.61, 23.07], [0.95, 6.91, 23.34], [2.84, 4.62, 25.57], [0.95, 6.33, 25.84], [2.86, 7.43, 28.58], [0.97, 9.15, 28.79], [2.86, 6.9, 31.07], [0.97, 5.18, 31.35], [2.83, 11.96, 6.65], [0.94, 13.68, 6.87], [2.84, 11.4, 9.13], [0.94, 9.69, 9.34], [2.84, 13.18, 12.17], [0.95, 11.48, 12.44], [2.84, 9.19, 14.67], [0.95, 10.9, 14.93], [2.84, 11.96, 17.62], [0.95, 13.66, 17.89], [2.84, 11.38, 20.12], [0.95, 9.67, 20.39], [2.84, 13.18, 23.07], [0.95, 11.48, 23.34], [2.84, 9.19, 25.57], [0.95, 10.9, 25.84], [2.86, 12.0, 28.72], [0.97, 13.71, 28.93], [2.86, 11.36, 31.18], [0.97, 9.63, 31.29], [2.95, 11.21, 54.79], [2.95, 8.93, 53.36], [1.06, 10.08, 51.94], [2.95, 8.85, 48.99], [1.06, 10.0, 47.56], [2.95, 11.15, 46.14], [1.06, 10.0, 43.23], [2.95, 11.15, 41.81], [2.95, 8.87, 40.38], [2.95, 11.09, 37.43], [1.05, 12.25, 36.05], [1.06, 9.95, 34.62], [1.05, 7.78, 54.79], [1.06, 5.5, 53.36], [2.95, 6.65, 51.94], [1.06, 5.43, 48.99], [2.95, 6.58, 47.56], [1.06, 7.72, 46.14], [2.95, 6.57, 43.23], [1.06, 7.72, 41.81], [1.06, 5.44, 40.38], [1.06, 7.65, 37.44], [2.96, 8.8, 36.06], [2.96, 6.49, 34.62], [2.95, 4.35, 54.79], [2.95, 2.07, 53.36], [1.06, 3.22, 51.94], [2.95, 2.0, 48.99], [1.06, 3.15, 47.56], [2.95, 4.3, 46.14], [1.06, 3.14, 43.23], [2.95, 4.29, 41.81], [2.95, 2.01, 40.38], [2.95, 4.21, 37.45], [1.06, 5.35, 36.06], [1.05, 3.07, 34.6], [1.05, 0.93, 54.79], [1.06, 12.36, 53.36], [2.95, 13.5, 51.94], [1.06, 12.28, 48.99], [2.95, 13.43, 47.56], [1.06, 0.87, 46.14], [2.95, 13.43, 43.23], [1.06, 0.86, 41.81], [1.06, 12.3, 40.38], [1.06, 0.79, 37.44], [2.95, 1.94, 36.04], [2.94, 13.38, 34.6]], "relaxed_positions_A": [[2.83, 2.82, 6.65], [0.94, 4.54, 6.87], [2.84, 2.26, 9.13], [0.94, 0.55, 9.34], [2.84, 4.04, 12.17], [0.95, 2.34, 12.44], [2.84, 0.05, 14.67], [0.95, 1.75, 14.93], [2.84, 2.82, 17.62], [0.95, 4.52, 17.89], [2.84, 2.23, 20.12], [0.95, 0.53, 20.39], [2.84, 4.04, 23.07], [0.95, 2.34, 23.34], [2.84, 0.05, 25.57], [0.95, 1.75, 25.84], [2.86, 2.81, 28.7], [0.97, 4.53, 28.88], [2.86, 2.27, 31.2], [0.97, 0.55, 31.38], [2.83, 7.39, 6.65], [0.94, 9.11, 6.87], [2.84, 6.83, 9.13], [0.94, 5.12, 9.34], [2.84, 8.61, 12.17], [0.95, 6.91, 12.44], [2.84, 4.62, 14.67], [0.95, 6.33, 14.93], [2.84, 7.39, 17.62], [0.95, 9.09, 17.89], [2.84, 6.81, 20.12], [0.95, 5.1, 20.39], [2.84, 8.61, 23.07], [0.95, 6.91, 23.34], [2.84, 4.62, 25.57], [0.95, 6.33, 25.84], [2.86, 7.42, 28.56], [0.96, 9.14, 28.77], [2.86, 6.87, 31.05], [0.97, 5.17, 31.32], [2.83, 11.96, 6.65], [0.94, 13.68, 6.87], [2.84, 11.4, 9.13], [0.94, 9.69, 9.34], [2.84, 13.18, 12.17], [0.95, 11.48, 12.44], [2.84, 9.19, 14.67], [0.95, 10.9, 14.93], [2.84, 11.96, 17.62], [0.95, 13.66, 17.89], [2.84, 11.38, 20.12], [0.95, 9.67, 20.39], [2.84, 13.18, 23.07], [0.95, 11.48, 23.34], [2.84, 9.19, 25.57], [0.95, 10.9, 25.84], [2.86, 11.98, 28.7], [0.97, 13.7, 28.91], [2.86, 11.36, 31.17], [0.96, 9.62, 31.26], [2.94, 11.22, 54.78], [2.95, 8.93, 53.35], [1.05, 10.08, 51.93], [2.95, 8.86, 48.98], [1.06, 10.01, 47.55], [2.95, 11.16, 46.13], [1.06, 10.0, 43.22], [2.95, 11.15, 41.8], [2.95, 8.87, 40.37], [2.95, 11.09, 37.44], [1.06, 12.24, 36.02], [1.06, 9.96, 34.63], [1.05, 7.79, 54.78], [1.05, 5.51, 53.35], [2.95, 6.65, 51.93], [1.06, 5.43, 48.98], [2.95, 6.58, 47.55], [1.06, 7.73, 46.13], [2.95, 6.57, 43.22], [1.06, 7.72, 41.8], [1.06, 5.44, 40.37], [1.06, 7.64, 37.45], [2.96, 8.8, 36.05], [2.96, 6.51, 34.63], [2.94, 4.36, 54.78], [2.95, 2.08, 53.35], [1.05, 3.22, 51.93], [2.95, 2.0, 48.98], [1.06, 3.15, 47.55], [2.95, 4.3, 46.13], [1.06, 3.15, 43.22], [2.95, 4.3, 41.8], [2.95, 2.02, 40.37], [2.95, 4.21, 37.45], [1.06, 5.35, 36.03], [1.05, 3.08, 34.59], [1.05, 0.93, 54.78], [1.05, 12.36, 53.35], [2.95, 13.51, 51.93], [1.06, 12.29, 48.98], [2.95, 13.44, 47.55], [1.06, 0.87, 46.13], [2.95, 13.43, 43.22], [1.06, 0.87, 41.8], [1.06, 12.3, 40.37], [1.05, 0.8, 37.44], [2.95, 1.94, 36.01], [2.94, 13.38, 34.59]], "largest_force_eV_per_A": 0.035}, "notes_on_the_results": {"warnings": ["The calculated cell of GeSe differs in shape from its measured one by over 5%, so the fit and the strains may not be the real crystal's."]}, "run_times": ["structure search with the learned potential PET-MAD and D3 (108 atoms): 134 s on 16 vCPUs (AMD EPYC).", "r²SCAN+rVV10 potentials and edges of a bulk crystal in our DFT code, 2 runs (3 to 8 atoms): 5 to 7 s each on 16 vCPUs (AMD EPYC).", "HSE06 band edges of a bulk crystal in our DFT code, 2 runs (3 to 8 atoms): 5 to 10 s each on 16 vCPUs (AMD EPYC).", "r²SCAN+rVV10 relaxation of a slab in our DFT code, 3 runs (48 to 108 atoms): 35 to 309 s each on 16 vCPUs (AMD EPYC).", "r²SCAN+rVV10 single point of a slab in our DFT code, 3 runs (48 to 108 atoms): 19 to 135 s each on 16 vCPUs (AMD EPYC, Intel Xeon)."]}